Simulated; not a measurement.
{"formula": "InTiNbO6", "space_group": "P-31c", "property": "orbital make-up of the electronic states", "method": {"name": "r²SCAN, with Löwdin's projections of the states", "program": "our DFT code", "known_error": "In our tests on 61 crystals, our DFT code and VASP agreed within 0.05 eV on a centre and 1 point on a share nine times in ten, but another choice of orbitals often changes a share by 10 to 60% of itself, and typically moves a centre by 0.1 eV, or by 0.3 for an early metal's d and 0.7 for a metal's p."}, "notes": ["Our DFT code projects the states on free atoms' orbitals, made orthogonal by Löwdin's method, and our own script averages over energy, so counts and shares are approximate.", "A shell's centre is the mean energy of the middle 80% of its filled states, over all its element's atoms, and its marks are the means around their 10% and 90% points. Its count includes its share of the bonds, so a formally empty shell has one too.", "What a shell has below the lowest energy that is counted, as in the 2s bands of N, O and F, is left out, so its count can be short.", "Energies are from the valence-band top, and states are counted down to −12 eV, or −17 for In 5s. A shell may have gaps between its marks, so its centre is a mean and needn't be a level. Weight in a distant band can pull a mark far out, and the centre too.", "The shares of the highest filled and the lowest empty state are means over any states that are degenerate with them. Those within 0.3 eV can differ, since a flatter band nearby can outweigh that state.", "The rest of the states lies in shells that aren't named, such as most elements' outer s, or in no orbital, as between the atoms. Most metals' empty p shells aren't projected on, so their neighbours' counts and shares take in part of that weight.", "These states are calculated without spin–orbit coupling, which would split In 5p.", "The remaining notes are on the crystal's structure and ground state.", "In a wide-gap oxide of Ti, V, Nb, Ta, Mo or W, the gap in r²SCAN is typically 0 to 15% below the measured edge of absorption, by our tests."], "values": {"filled_shells": {"In 5s": {"electrons_per_atom": 0.5, "centre_eV": -5.0, "lower_mark_eV": -5.8, "upper_mark_eV": -2.4}, "In 5p": {"electrons_per_atom": 0.6, "centre_eV": -3.53, "lower_mark_eV": -4.6, "upper_mark_eV": -1.4}, "Ti 3d": {"electrons_per_atom": 1.9, "centre_eV": -2.97, "lower_mark_eV": -4.6, "upper_mark_eV": -1.3}, "Nb 4d": {"electrons_per_atom": 2.5, "centre_eV": -3.53, "lower_mark_eV": -4.9, "upper_mark_eV": -1.6}, "O 2p": {"electrons_per_atom": 4.9, "centre_eV": -2.14, "lower_mark_eV": -4.4, "upper_mark_eV": -0.4}}, "shares_within_0.3_eV_of_the_valence_band_top_percent": {"O 2p": 96, "Ti 3d": 1, "Nb 4d": 1, "the rest": 2}, "shares_within_0.3_eV_of_the_conduction_band_bottom_percent": {"Ti 3d": 39, "Nb 4d": 23, "In 5s": 17, "O 2p": 14, "In 5p": 2, "the rest": 5}, "shares_of_the_highest_filled_state_percent": {"O 2p": 98, "the rest": 1}, "shares_of_the_lowest_empty_state_percent": {"Ti 3d": 35, "In 5s": 25, "Nb 4d": 22, "O 2p": 11, "In 5p": 4, "the rest": 5}}, "structure": {"cell": {"a": 5.138, "c": 9.151}, "sites": [["In", "2b", 0, 0, 0], ["Ti", "2c", "1/3", "2/3", 0.25], ["Nb", "2d", "2/3", "1/3", 0.25], ["O", "12i", 0.0037, 0.3544, 0.1351]], "relaxed_in": "r²SCAN", "starting_structure": "a calculated one from the Alexandria database"}, "ground_state": {"method": "r²SCAN", "program": "our DFT code", "energy_above_hull_meV_per_atom": 43, "magnetic_order": "none"}, "run_times": {"this_property": ["Our DFT code, r²SCAN single point with density of states (18 atoms, 108 k-points, 1,014-point k-mesh for the density of states): 16 s on 16 vCPUs (AMD EPYC)."]}}